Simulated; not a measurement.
{"material": "amorphous Sn₆₁Ga₂₂Zn₁₇ oxide", "family": "amorphous oxide semiconductors", "design": {"base": "Sn", "second": "Ga", "second_percent": 22, "third": "Zn", "third_percent": 17, "fourth": null, "fourth_percent": 0}, "nominal_atomic_percent": {"Ga": 8.09, "O": 63.24, "Sn": 22.43, "Zn": 6.25}, "method": "One cell of this glass, which learned potentials quenched from the melt and DFT then relaxed. One cell's values scatter about the glass's. Springs kept the hot anions from pairing. So fast a quench leaves more disorder than a real glass has, and the composition may really crystallise or unmix. VASP then calculated the cells in r²SCAN+rVV10 at one k-point, without spin. A cell counts as relaxed if no force is over 0.15 eV/Å. A learned potential proposes how the ions follow a strain or a field, and directions in which it slides are pinned. That can leave one cell's modulus a fifth too high. The moduli are Voigt's averages, an upper bound. Neighbours are counted within 1.32 times the cation's usual distance to its three nearest anions, and their means are over the cations. The mean bond length averages each kind of bond's median. The formation energy is from the elements' crystals and molecules, whose runs had their own cutoff and k-meshes, with no correction. The electrons' responses are plain r²SCAN's. ε∞ is from our DFT code, by perturbation theory on a 3×3×3 mesh, with the cells as VASP had relaxed them. The ions' part of κ is VASP's, with Born charges from a finite field at one k-point. The spectrum is VASP's, of independent electrons on a 3×3×3 mesh, with the empty bands raised by HSE06's shift. Tauc's line is fitted where α is 30,000 to 200,000 per cm, and no gap is given where it ends well below the cells' lowest transitions. The index is at 633 nm, from our DFT code's ε∞, with that spectrum's dispersion.", "check_against_measurements": {"summary": "Against measurements on dense films and bulk glasses of oxides and oxynitrides, this method's mean error, and its root-mean-square error in a change, were: density 1% low and 5% (45 cases); Young's modulus 18% low and 21% (29 cases); index 1% high and 3% (34 cases); dielectric constant κ 3% low and 37% (76 cases); Tauc gap 13% low and 23% (31 cases, and 1 with no value). Over amorphous materials of all sorts, they were 1% high and 2% for 50 bond lengths, and 1% high and 13% for 53 coordination numbers. No formation energy or thermal conductivity was compared. Those cases had ε∞ from VASP's finite field at one k-point, so the index and κ with our DFT code's ε∞ haven't been compared with measurements.", "properties": {"density": {"bar": "met", "least_change_taken_as_resolved": "12%"}, "Young's modulus": {"bar": "missed, with an error in a change of 21% (23% among films), against a bar of 11% and 64% for predicting no change", "least_change_taken_as_resolved": "26%"}, "refractive index": {"bar": "missed, with an error in a change of 4.1% among films, against a bar of 3.5% and 19% for predicting no change", "least_change_taken_as_resolved": "7%"}, "dielectric constant κ": {"bar": "missed, with an error in a change of 37% (45% among films), against a bar of 15% and 90% for predicting no change", "least_change_taken_as_resolved": "57%"}, "mean bond length": {"bar": "missed, with an error in a change of 2.7% among films, against a bar of 2% and 22% for predicting no change", "least_change_taken_as_resolved": "4%"}, "mean coordination number": {"bar": "missed, with an error in a change of 13% (15% among films), against a bar of 10% and 69% for predicting no change", "least_change_taken_as_resolved": "17%"}}}, "atoms_in_the_cell": {"Ga": 8, "O": 62, "Sn": 22, "Zn": 6}, "density_g_per_cm3": 6.526, "youngs_modulus_gpa": 124.29, "mean_coordination": 5.528, "mean_bond_length_angstrom": 2.034, "formation_energy_ev_per_atom": -1.795, "static_dielectric_constant": 15.663, "refractive_index": 2.136, "bulk_modulus_gpa": 114.025, "shear_modulus_gpa": 47.139, "electronic_dielectric_constant": 4.344, "hse06_gap_between_levels_at_gamma_ev": 2.463, "failures": [], "structure_from_the_learned_potential": {"cubic_cell_side_angstrom": 10.516, "positions_angstrom": {"Ga": [[4.222, 2.054, 8.068], [8.525, 5.942, 10.109], [2.27, 4.094, 9.466], [4.28, 8.973, 2.174], [8.573, 8.176, 4.125], [6.501, 0.557, 6.846], [10.033, 2.897, 9.39], [0.448, 10.034, 4.552]], "O": [[6.4, 8.314, 9.201], [8.204, 7.134, 5.689], [9.05, 10.074, 10.286], [0.86, 9.762, 8.799], [3.975, 8.354, 0.308], [1.025, 3.006, 2.773], [8.096, 6.679, 3.084], [5.725, 1.265, 5.261], [3.632, 4.511, 3.788], [0.59, 6.754, 6.287], [6.11, 2.022, 7.91], [4.363, 5.499, 1.249], [6.533, 4.392, 2.926], [8.927, 2.273, 0.214], [3.087, 8.232, 8.465], [9.198, 4.521, 9.014], [3.739, 0.729, 9.522], [0.752, 7.092, 8.934], [3.325, 1.842, 4.298], [5.783, 6.547, 4.176], [3.635, 5.654, 8.989], [3.331, 2.669, 1.607], [5.948, 0.012, 10.464], [6.19, 3.061, 0.359], [2.818, 8.86, 5.878], [0.973, 0.438, 1.015], [3.568, 3.506, 6.946], [8.461, 4.595, 6.453], [5.503, 7.202, 6.715], [10.516, 9.469, 6.249], [3.399, 7.595, 3.067], [1.191, 4.39, 7.969], [1.265, 8.005, 0.88], [6.046, 8.264, 1.825], [1.267, 2.598, 9.906], [7.846, 9.954, 7.398], [7.918, 10.2, 2.084], [0.683, 1.394, 5.406], [5.806, 1.766, 2.726], [3.252, 6.198, 5.855], [4.838, 9.464, 4.182], [1.199, 5.853, 3.109], [2.839, 1.127, 7.064], [3.952, 3.189, 9.597], [4.996, 10.037, 7.195], [6.079, 4.883, 8.278], [8.677, 6.917, 8.369], [5.925, 4.209, 5.593], [10.225, 2.032, 7.773], [9.05, 4.38, 3.842], [8.449, 2.137, 2.722], [9.194, 4.885, 1.051], [1.875, 5.229, 0.388], [8.423, 1.644, 5.319], [6.81, 5.715, 0.36], [10.32, 8.486, 3.632], [2.135, 10.132, 3.803], [10.295, 0.735, 3.29], [8.807, 7.614, 0.44], [0.619, 3.981, 5.498], [3.727, 0.154, 1.759], [7.578, 9.547, 4.725]], "Sn": [[7.518, 5.371, 4.768], [1.402, 8.404, 7.269], [7.795, 3.546, 1.51], [9.527, 0.76, 1.418], [4.56, 5.295, 7.018], [4.949, 3.065, 4.116], [10.0, 2.647, 4.284], [4.842, 1.534, 0.778], [1.473, 2.672, 6.756], [3.668, 0.149, 5.364], [10.388, 8.58, 10.091], [10.004, 5.534, 7.414], [2.469, 4.478, 2.197], [4.304, 7.672, 4.968], [7.294, 7.984, 7.331], [2.581, 7.07, 10.121], [2.109, 1.24, 2.58], [7.245, 0.73, 3.813], [4.624, 9.403, 9.137], [7.309, 9.107, 0.439], [5.219, 4.714, 10.079], [6.011, 6.296, 2.217]], "Zn": [[1.755, 0.711, 9.731], [9.487, 0.515, 6.824], [1.629, 5.56, 5.027], [1.469, 7.854, 2.825], [9.846, 5.731, 2.642], [7.158, 3.516, 7.303]]}}, "structure_relaxed_by_dft": {"cubic_cell_side_angstrom": 10.503, "positions_angstrom": {"Ga": [[4.235, 2.038, 8.053], [8.515, 5.935, 10.1], [2.269, 4.09, 9.446], [4.282, 8.968, 2.174], [8.549, 8.172, 4.113], [6.522, 0.564, 6.83], [10.011, 2.889, 9.381], [0.442, 10.017, 4.548]], "O": [[6.399, 8.299, 9.193], [8.189, 7.127, 5.685], [9.033, 10.062, 10.271], [0.85, 9.747, 8.771], [3.984, 8.331, 0.31], [1.011, 2.995, 2.763], [8.073, 6.666, 3.076], [5.705, 1.276, 5.258], [3.612, 4.514, 3.79], [0.598, 6.742, 6.271], [6.128, 2.022, 7.91], [4.344, 5.486, 1.247], [6.502, 4.376, 2.929], [8.903, 2.266, 0.214], [3.081, 8.223, 8.457], [9.18, 4.514, 9.0], [3.737, 0.723, 9.512], [0.748, 7.065, 8.926], [3.31, 1.843, 4.292], [5.776, 6.543, 4.185], [3.637, 5.65, 8.971], [3.325, 2.675, 1.605], [5.946, 0.014, 10.47], [6.181, 3.064, 0.367], [2.823, 8.858, 5.874], [0.966, 0.438, 1.009], [3.576, 3.496, 6.928], [8.467, 4.593, 6.439], [5.497, 7.203, 6.717], [10.492, 9.431, 6.24], [3.408, 7.571, 3.065], [1.197, 4.388, 7.942], [1.274, 8.017, 0.87], [6.049, 8.252, 1.833], [1.265, 2.59, 9.891], [7.86, 9.943, 7.409], [7.918, 10.169, 2.098], [0.672, 1.376, 5.406], [5.784, 1.756, 2.72], [3.244, 6.198, 5.862], [4.839, 9.466, 4.168], [1.197, 5.858, 3.096], [2.832, 1.12, 7.054], [3.956, 3.181, 9.588], [5.0, 10.04, 7.193], [6.086, 4.882, 8.273], [8.679, 6.929, 8.364], [5.915, 4.205, 5.593], [10.215, 2.033, 7.76], [9.028, 4.372, 3.825], [8.423, 2.132, 2.721], [9.194, 4.876, 1.053], [1.866, 5.226, 0.384], [8.394, 1.647, 5.321], [6.798, 5.713, 0.371], [10.297, 8.472, 3.607], [2.132, 10.102, 3.783], [10.273, 0.736, 3.284], [8.804, 7.604, 0.453], [0.625, 3.967, 5.473], [3.715, 0.159, 1.749], [7.548, 9.538, 4.737]], "Sn": [[7.509, 5.366, 4.764], [1.403, 8.383, 7.255], [7.787, 3.551, 1.514], [9.509, 0.759, 1.414], [4.562, 5.291, 7.012], [4.938, 3.071, 4.108], [9.978, 2.644, 4.28], [4.833, 1.54, 0.771], [1.475, 2.667, 6.742], [3.671, 0.156, 5.356], [10.373, 8.566, 10.073], [9.998, 5.537, 7.408], [2.451, 4.471, 2.191], [4.299, 7.669, 4.969], [7.292, 7.983, 7.321], [2.583, 7.058, 10.112], [2.103, 1.234, 2.572], [7.219, 0.725, 3.806], [4.624, 9.388, 9.127], [7.303, 9.092, 0.444], [5.217, 4.71, 10.066], [5.978, 6.285, 2.223]], "Zn": [[1.753, 0.702, 9.708], [9.494, 0.507, 6.826], [1.64, 5.544, 5.005], [1.477, 7.868, 2.819], [9.832, 5.747, 2.642], [7.17, 3.515, 7.3]]}}, "run_times": ["r²SCAN response to a field in our DFT code, 4 runs (98 atoms): 26 to 28 s each on one H100."]}